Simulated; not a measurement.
{"series": "Atoms on a site of W, in monolayer WSi₂N₄", "what_changes": "what is put in", "about": "These values are gathered from the members' own records, and the series may have further members that aren't given here. A pair of members is compared in the methods that have both. The methods disagree on it if two put it in opposite orders, each by more than any stated margin, and it's otherwise too close to tell if one is within that margin. Signs are counted likewise. A percentage is null where the mean size is within the margin. Agreement between methods doesn't show that they're right.", "quantities": [{"quantity": "the neutral defect's formation energy, with every element from its own phase, in eV", "methods_and_checks": ["Plane-wave DFT, of single defects or pairs in free-standing monolayers, in cells of 72 to 252 sites at Γ, with no spin–orbit coupling. Each charge's lowest shape and spin was searched for, and charged cells are corrected to a lone defect. HSE06, r²SCAN+rVV10 and rev-vdW-DF2 are relaxed on their own lattices. The screened hybrid, whose exact exchange follows the sheet's screening, is a single point on HSE06's structure. X_Y is X on a site of Y, v a vacancy, ad an adatom and i an interstitial. The levels missed their lab check, by about 15% of the gap against 12 that were measured on substrates, and ordered those no better than chance. HSE06's type of doping was right in 24 of 26 cases. No formation energy was checked against a measurement."], "members": [{"member": "v_W", "HSE06": 7.99, "r²SCAN+rVV10": 7.55, "rev-vdW-DF2": 7.29}, {"member": "N_W", "HSE06": 10.61, "r²SCAN+rVV10": 10.0, "rev-vdW-DF2": 9.63}, {"member": "Si_W", "HSE06": 4.7, "r²SCAN+rVV10": 4.61, "rev-vdW-DF2": 4.47}, {"member": "Ti_W", "HSE06": -0.29, "r²SCAN+rVV10": -0.51, "rev-vdW-DF2": -0.45}, {"member": "V_W", "note": "Its reservoir is a metal that HSE06 suits poorly.", "HSE06": -0.16, "r²SCAN+rVV10": -0.19, "rev-vdW-DF2": -0.1}, {"member": "Cr_W", "note": "Its reservoir is a metal that HSE06 suits poorly.", "HSE06": 1.83, "r²SCAN+rVV10": 0.97, "rev-vdW-DF2": 0.73}, {"member": "Nb_W", "note": "In r²SCAN+rVV10 and rev-vdW-DF2 a carrier spreads over the cell, unlike in HSE06.", "HSE06": -0.29, "r²SCAN+rVV10": -0.37, "rev-vdW-DF2": -0.31}, {"member": "Mo_W", "HSE06": 0.02, "r²SCAN+rVV10": 0.0, "rev-vdW-DF2": 0.02}, {"member": "Ta_W", "HSE06": -0.41, "r²SCAN+rVV10": -0.53, "rev-vdW-DF2": -0.44}, {"member": "Re_W", "note": "Its reservoir is a metal that HSE06 suits poorly. The defect overlaps its images, so this value depends on the cell's size. In r²SCAN+rVV10 it moves by +0.21 eV from Γ to the zone's boundary.", "HSE06": 2.62, "r²SCAN+rVV10": 2.61, "rev-vdW-DF2": 2.56}], "agreement": {"margin": 0.1, "all methods": {"on_each_member's_sign": {"agree": 8, "disagree": 0, "too_close_to_tell": 2}, "on_each_pair's_order": {"agree": 43, "disagree": 0, "too_close_to_tell": 2}}, "r²SCAN+rVV10 against HSE06": {"on_each_member's_sign": {"agree": 9, "disagree": 0, "too_close_to_tell": 1}, "on_each_pair's_order": {"agree": 43, "disagree": 0, "too_close_to_tell": 2}, "mean_difference": -0.248, "mean_absolute_difference_as_percent_of_the_mean_size": 8.6, "mean_absolute_difference_in_changes_between_members_as_percent_of_their_mean_size": 7.4}, "rev-vdW-DF2 against HSE06": {"on_each_member's_sign": {"agree": 8, "disagree": 0, "too_close_to_tell": 2}, "on_each_pair's_order": {"agree": 43, "disagree": 0, "too_close_to_tell": 2}, "mean_difference": -0.322, "mean_absolute_difference_as_percent_of_the_mean_size": 11.5, "mean_absolute_difference_in_changes_between_members_as_percent_of_their_mean_size": 11.1}}}, {"quantity": "the (+1/0) level, in eV above the middle of each method's own gap", "methods_and_checks": ["Plane-wave DFT, of single defects or pairs in free-standing monolayers, in cells of 72 to 252 sites at Γ, with no spin–orbit coupling. Each charge's lowest shape and spin was searched for, and charged cells are corrected to a lone defect. HSE06, r²SCAN+rVV10 and rev-vdW-DF2 are relaxed on their own lattices. The screened hybrid, whose exact exchange follows the sheet's screening, is a single point on HSE06's structure. X_Y is X on a site of Y, v a vacancy, ad an adatom and i an interstitial. The levels missed their lab check, by about 15% of the gap against 12 that were measured on substrates, and ordered those no better than chance. HSE06's type of doping was right in 24 of 26 cases. No formation energy was checked against a measurement."], "members": [{"member": "v_W", "note": "No such level was found in or near the gap."}, {"member": "N_W", "note": "HSE06's gap is 2.64 eV.", "HSE06": -1.03, "screened hybrid": -1.01, "r²SCAN+rVV10": -1.07, "rev-vdW-DF2": -1.04}, {"member": "Si_W", "note": "HSE06's gap is 2.64 eV.", "HSE06": -1.24, "screened hybrid": -1.2, "r²SCAN+rVV10": -1.22, "rev-vdW-DF2": -1.28}, {"member": "Ti_W", "note": "No such level was found in or near the gap."}, {"member": "V_W", "note": "No such level was found in or near the gap."}, {"member": "Cr_W", "note": "No such level was found in or near the gap."}, {"member": "Nb_W", "note": "No such level was found in or near the gap."}, {"member": "Mo_W", "note": "No such level was found in or near the gap."}, {"member": "Ta_W", "note": "No such level was found in or near the gap."}, {"member": "Re_W", "note": "HSE06's gap is 2.64 eV. The defect overlaps its images, so this value depends on the cell's size. In r²SCAN+rVV10 it moves by +0.21 eV from Γ to the zone's boundary.", "HSE06": 0.63, "screened hybrid": 0.64, "r²SCAN+rVV10": 0.52, "rev-vdW-DF2": 0.48}], "agreement": {"margin": 0.1, "all methods": {"on_each_member's_sign": {"agree": 3, "disagree": 0}, "on_each_pair's_order": {"agree": 3, "disagree": 0}}, "screened hybrid against HSE06": {"on_each_member's_sign": {"agree": 3, "disagree": 0}, "on_each_pair's_order": {"agree": 3, "disagree": 0}, "mean_difference": 0.0233, "mean_absolute_difference_as_percent_of_the_mean_size": 2.4, "mean_absolute_difference_in_changes_between_members_as_percent_of_their_mean_size": 1.6}, "r²SCAN+rVV10 against HSE06": {"on_each_member's_sign": {"agree": 3, "disagree": 0}, "on_each_pair's_order": {"agree": 3, "disagree": 0}, "mean_difference": -0.0433, "mean_absolute_difference_as_percent_of_the_mean_size": 5.9, "mean_absolute_difference_in_changes_between_members_as_percent_of_their_mean_size": 7.0}, "rev-vdW-DF2 against HSE06": {"on_each_member's_sign": {"agree": 3, "disagree": 0}, "on_each_pair's_order": {"agree": 3, "disagree": 0}, "mean_difference": -0.0667, "mean_absolute_difference_as_percent_of_the_mean_size": 6.9, "mean_absolute_difference_in_changes_between_members_as_percent_of_their_mean_size": 7.5}}}, {"quantity": "the (0/-1) level, in eV above the middle of each method's own gap", "methods_and_checks": ["Plane-wave DFT, of single defects or pairs in free-standing monolayers, in cells of 72 to 252 sites at Γ, with no spin–orbit coupling. Each charge's lowest shape and spin was searched for, and charged cells are corrected to a lone defect. HSE06, r²SCAN+rVV10 and rev-vdW-DF2 are relaxed on their own lattices. The screened hybrid, whose exact exchange follows the sheet's screening, is a single point on HSE06's structure. X_Y is X on a site of Y, v a vacancy, ad an adatom and i an interstitial. The levels missed their lab check, by about 15% of the gap against 12 that were measured on substrates, and ordered those no better than chance. HSE06's type of doping was right in 24 of 26 cases. No formation energy was checked against a measurement."], "members": [{"member": "v_W", "note": "HSE06's gap is 2.64 eV.", "HSE06": -0.11, "screened hybrid": -0.09, "r²SCAN+rVV10": -0.13, "rev-vdW-DF2": -0.08}, {"member": "N_W", "note": "HSE06's gap is 2.64 eV.", "HSE06": -0.09, "screened hybrid": -0.02, "r²SCAN+rVV10": -0.05, "rev-vdW-DF2": -0.08}, {"member": "Si_W", "note": "HSE06's gap is 2.64 eV.", "HSE06": -0.28, "screened hybrid": -0.23, "r²SCAN+rVV10": -0.32, "rev-vdW-DF2": -0.26}, {"member": "Ti_W", "note": "HSE06's gap is 2.64 eV.", "HSE06": -0.57, "screened hybrid": -0.54, "r²SCAN+rVV10": -0.5, "rev-vdW-DF2": -0.42}, {"member": "V_W", "note": "HSE06's gap is 2.64 eV.", "HSE06": -0.62, "screened hybrid": -0.6, "r²SCAN+rVV10": -0.6, "rev-vdW-DF2": -0.55}, {"member": "Cr_W", "note": "HSE06's gap is 2.64 eV.", "HSE06": 0.71, "screened hybrid": 0.81, "r²SCAN+rVV10": 0.93, "rev-vdW-DF2": 1.03}, {"member": "Nb_W", "note": "HSE06's gap is 2.64 eV. In r²SCAN+rVV10, rev-vdW-DF2 and r²SCAN+rVV10 with spin–orbit coupling a carrier spreads over the cell, unlike in HSE06.", "HSE06": -0.79, "screened hybrid": -0.74, "r²SCAN+rVV10": -0.67, "rev-vdW-DF2": -0.6}, {"member": "Mo_W", "note": "No such level was found in or near the gap."}, {"member": "Ta_W", "note": "HSE06's gap is 2.64 eV.", "HSE06": -0.76, "screened hybrid": -0.72, "r²SCAN+rVV10": -0.65, "rev-vdW-DF2": -0.58}, {"member": "Re_W", "note": "HSE06's gap is 2.64 eV. The defect overlaps its images, so this value depends on the cell's size.", "HSE06": 1.43, "screened hybrid": 1.46}], "agreement": {"margin": 0.1, "all methods": {"on_each_member's_sign": {"agree": 7, "disagree": 0, "too_close_to_tell": 2}, "on_each_pair's_order": {"agree": 31, "disagree": 0, "too_close_to_tell": 5}}, "screened hybrid against HSE06": {"on_each_member's_sign": {"agree": 7, "disagree": 0, "too_close_to_tell": 2}, "on_each_pair's_order": {"agree": 33, "disagree": 0, "too_close_to_tell": 3}, "mean_difference": 0.0456, "mean_absolute_difference_as_percent_of_the_mean_size": 7.6, "mean_absolute_difference_in_changes_between_members_as_percent_of_their_mean_size": 3.6}, "r²SCAN+rVV10 against HSE06": {"on_each_member's_sign": {"agree": 7, "disagree": 0, "too_close_to_tell": 1}, "on_each_pair's_order": {"agree": 23, "disagree": 0, "too_close_to_tell": 5}, "mean_difference": 0.065, "mean_absolute_difference_as_percent_of_the_mean_size": 16.3, "mean_absolute_difference_in_changes_between_members_as_percent_of_their_mean_size": 18.0}, "rev-vdW-DF2 against HSE06": {"on_each_member's_sign": {"agree": 6, "disagree": 0, "too_close_to_tell": 2}, "on_each_pair's_order": {"agree": 23, "disagree": 0, "too_close_to_tell": 5}, "mean_difference": 0.121, "mean_absolute_difference_as_percent_of_the_mean_size": 24.7, "mean_absolute_difference_in_changes_between_members_as_percent_of_their_mean_size": 22.7}}}]}